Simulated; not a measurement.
{"formula": "CsGdSiS4", "space_group": "P2_12_12_1", "property": "surface energy and band edges", "of": {"face": "(0 0 1)", "termination": "Cs, with S at 1.09 Å beneath it as cut"}, "method": {"name": "r²SCAN+rVV10 on a slab, with HSE06 for the band edges that are marked so", "program": "dft", "known_error": "Magnets with a gap are untested, and on ten faces of other crystals ionisation energies were on average 0.8 eV too low in r²SCAN and 0.4 eV off in HSE06, and up to 1.7 and 1.1 too low."}, "notes": ["The slab was started in the crystal's magnetic order, and no other was tried at the face.", "The moments are sizes, for each element's outermost atoms, however deep those lie. Each is within a sphere whose radius is about 0.4 of its atom's shortest bond, so a change in that bond at the face changes the value by that alone.", "The cut breaks 18.8 Cs–S (3.59 to 4.17 Å) bonds per nm², for the two new faces together.", "The slab's atoms weren't shaken in DFT, so any distortion that orders the orbitals at the face may have been missed. In our tests with a U on six faces whose ions have a choice of orbitals, shaking lowered two surface energies, by 12 and 23%.", "The slab is bare and stoichiometric. A learned potential (PET-OMat, with Tb for Gd) chose its cut and starting positions, from which r²SCAN+rVV10 relaxed it, with its middle held. A reconstruction may have been missed.", "The remaining notes are on the crystal's structure and ground state.", "The gap in r²SCAN+rVV10 is typically 20 to 30% too narrow, by our tests.", "r²SCAN+rVV10 can choose the wrong magnetic order, or give one to a crystal that really has none."], "caution": "The crystal's structure or ground state is in some doubt; see the notes after the results.", "structure": {"cell": {"a": 6.348, "b": 6.689, "c": 17.59}, "sites": [["Cs", "4a", -0.0025, 0.01, 0.032], ["Gd", "4a", 0.2076, 0.5178, 0.7279], ["Si", "4a", 0.2106, 0.0193, 0.3343], ["S", "4a", 0.0531, 0.515, 0.0939], ["S", "4a", 0.0682, 0.748, 0.8553], ["S", "4a", 0.1052, 0.2457, 0.8465], ["S", "4a", 0.1134, 0.0696, 0.2205]], "relaxed_in": "r²SCAN+rVV10", "starting_structure": "a measured one from the Crystallography Open Database", "slab": {"atoms": 56, "thickness_A": 35.2, "surface_cell": {"a": 6.35, "b": 6.69, "gamma": 90.0}}}, "values": {"surface_energy_J_per_m2": 0.26, "ionisation_energy_eV": 4.01, "electron_affinity_eV": 0.99, "ionisation_energy_hse06_eV": 4.4, "electron_affinity_hse06_eV": 0.5, "gap_at_face_eV": 3.02, "tensile_surface_stress_averaged_over_directions_N_per_m": 0.1, "outer_atoms_move_out_from_slab_middle_A": {"Cs": -0.18}, "moment_within_spheres_of_topmost_atoms_μB": {"Gd": 6.98}, "their_moment_within_spheres_in_the_crystal_μB": {"Gd": 6.98}}, "ground_state": {"method": "r²SCAN+rVV10", "program": "dft", "energy_above_hull_meV_per_atom": 0, "magnetic_order": "antiferromagnetic", "kind_of_order_is_decided_in_this_method": false}, "notes_on_the_results": {"notes": ["The remaining notes are on the crystal's structure and ground state.", "Learned potentials relaxed some other structures of this formula and put them higher, and DFT didn't calculate them, so one may still be lower.", "The magnetic order is undecided, since the lowest states are too close to rank with confidence.", "The gap depends on the order: in r²SCAN+rVV10 and on the same k-points, another state, with a net moment of 3.5 μB per formula unit, has a gap that is 0.07 eV narrower."]}, "run_times": {"this_property": ["The learned potential PET-OMat, first guess at the structure, which DFT may not use (28 atoms): 13 s on 4 vCPUs (AMD EPYC).", "The learned potential PET-OMat, screening and relaxations of candidate slabs, 4 runs: from 78 s (at most 96 atoms, 1 face) to 6.2 min (at most 96 atoms, 13 faces) on 16 vCPUs, summing to 15 min.", "r²SCAN+rVV10 relaxation in a fixed cell, 7 runs (spin-polarised, cell with vacuum): from 33 s (56 atoms, 9 k-points, 2 steps) to 3.9 min (84 atoms, 3 k-points, 6 steps) on 16 vCPUs, summing to 12 min.", "r²SCAN+rVV10 single point, 12 runs (spin-polarised): from 8 s (28 atoms, 4 k-points, cell with vacuum) to 3.7 min (84 atoms, 8 k-points, cell with vacuum) on 16 vCPUs, summing to 18 min.", "r²SCAN+rVV10 single point with band energies, 5 runs (spin-polarised): from 9 s (28 atoms, 12 k-points, bands at 1 k-point) to 10 min (84 atoms, 8 k-points, bands at 17 k-points, cell with vacuum) on 16 vCPUs, summing to 22 min.", "HSE06 single point with band energies (28 atoms, 8 k-points, bands at 1 k-point, spin-polarised): 48 s on 32 vCPUs (Intel Xeon).", "HSE06 single point, 2 runs (spin-polarised, cell with vacuum): 80 s (28 atoms, 4 k-points) and 4.0 min (56 atoms, 2 k-points) on 16 vCPUs (Intel Xeon).", "Together these used 19 vCPU-hours.", "These runs were for 4 cuts of its faces together."]}}